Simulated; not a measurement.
{"formula": "C13H7ClN2O2", "space_group": "P-1", "property": "relaxed structure and formation energy", "method": {"name": "r²SCAN+rVV10", "program": "dft", "known_error": "On molecular and organic crystals with hydrogen in our tests, none with a Hubbard U, it put 14 formation energies 0.1 eV per atom below their measured enthalpies, and made volumes 5% too small, on average. Its competing phases and elements may have used any of our builds. Put on one zero, their energies agreed within 0.13 meV per atom in nine of ten, but about one magnetic run in fifty ended in another state."}, "notes": ["The hull is built from a list of measured and predicted phases of these elements, in the same method. Most of those were relaxed by a learned potential and then loosely by DFT, which in a few left the potential's cell as it was.", "The formation energy leaves out zero-point energy, which matters with so much hydrogen.", "The cohesive energy is relative to free atoms, and not to free molecules.", "An organic compound can lie far above the hull and still keep, since its bonds change only over high barriers.", "The groups are judged by their atoms' distances, and leave out bonds to metals.", "A label such as C1 counts that element's sites, in the structure's order.", "The formation energy is relative to graphite, H₂ molecules, O₂ molecules, N₂ molecules and Cl₂ molecules.", "Our list of phases has no other structure of this formula, so none was compared.", "In a crystal of molecules, the gap in r²SCAN+rVV10 was typically 35 to 45% narrower than by G₀W₀ in our tests."], "structure": {"cell": {"a": 7.135, "b": 7.916, "c": 10.106, "alpha": 101.6, "beta": 98.23, "gamma": 107.25}, "sites": [["C", "2i", 0.1224, 0.2971, 0.475], ["C", "2i", 0.2331, 0.8665, 0.9127], ["C", "2i", 0.2381, 0.0238, 0.0067], ["C", "2i", 0.2353, 0.7101, 0.9556], ["C", "2i", 0.2425, 0.375, 0.6073], ["C", "2i", 0.2447, 0.0304, 0.1466], ["C", "2i", 0.2449, 0.7186, 0.0942], ["C", "2i", 0.2468, 0.5645, 0.4141], ["C", "2i", 0.2501, 0.8757, 0.1882], ["C", "2i", 0.2489, 0.5769, 0.1684], ["C", "2i", 0.2566, 0.84, 0.3263], ["C", "2i", 0.3671, 0.5566, 0.6437], ["C", "2i", 0.3706, 0.6545, 0.5445], ["H", "2i", 0.0231, 0.1559, 0.4457], ["H", "2i", 0.2231, 0.8637, 0.8042], ["H", "2i", 0.2338, 0.1438, 0.9722], ["H", "2i", 0.2268, 0.5852, 0.8835], ["H", "2i", 0.2404, 0.1511, 0.2173], ["H", "2i", 0.464, 0.6174, 0.7456], ["H", "2i", 0.47, 0.7944, 0.5655], ["O", "2i", 0.2664, 0.9422, 0.4357], ["O", "2i", 0.2578, 0.4265, 0.125], ["N", "2i", 0.1236, 0.392, 0.3801], ["N", "2i", 0.2481, 0.6558, 0.3076], ["Cl", "2i", 0.2384, 0.2446, 0.7264]], "relaxed_in": "r²SCAN+rVV10", "before_relaxation": {"source": "a measured one from the Crystallography Open Database", "space_group": "P-1", "cell": {"a": 7.494, "b": 7.974, "c": 10.303, "alpha": 100.58, "beta": 98.38, "gamma": 107.98}, "sites": [["C", "2i", 0.1248, 0.3005, 0.4769], ["C", "2i", 0.2338, 0.8662, 0.9173], ["C", "2i", 0.2362, 0.02, 0.007], ["C", "2i", 0.2377, 0.712, 0.961], ["C", "2i", 0.2412, 0.3772, 0.6047], ["C", "2i", 0.2422, 0.0254, 0.1435], ["C", "2i", 0.2459, 0.7189, 0.0962], ["C", "2i", 0.248, 0.5642, 0.4127], ["C", "2i", 0.2479, 0.8724, 0.186], ["C", "2i", 0.2518, 0.5786, 0.1715], ["C", "2i", 0.2543, 0.8367, 0.3224], ["C", "2i", 0.3641, 0.5556, 0.6371], ["C", "2i", 0.3689, 0.6521, 0.5383], ["H", "2i", 0.0431, 0.1802, 0.4567], ["H", "2i", 0.2296, 0.8661, 0.8267], ["H", "2i", 0.2338, 0.1214, 0.9753], ["H", "2i", 0.2348, 0.6081, 0.901], ["H", "2i", 0.2423, 0.128, 0.2035], ["H", "2i", 0.4417, 0.6094, 0.7232], ["H", "2i", 0.4504, 0.7721, 0.5555], ["O", "2i", 0.2621, 0.9364, 0.4277], ["O", "2i", 0.2626, 0.4313, 0.1315], ["N", "2i", 0.1258, 0.3937, 0.3812], ["N", "2i", 0.2496, 0.6557, 0.3065], ["Cl", "2i", 0.2351, 0.2478, 0.7228]]}}, "values": {"formation_energy_eV_per_atom": -0.129, "energy_above_hull_meV_per_atom": 290, "cohesive_energy_eV_per_atom": 5.46, "band_gap_eV": 2.67, "gap_is_direct": true, "least_direct_gap_eV": 2.67, "density_g_per_cm3": 1.65, "volume_Å3_per_atom": 10.43, "magnetic_order": "none", "covalent_groups_of_non_metals_per_formula_unit": {"C13H7ClN2O2": 1}, "dimensions_of_bonding": 0, "is_polar": false, "nearest_neighbours_Å": {"C–H": 1.08, "C–O": 1.21, "C–N": 1.33, "C–C": 1.38, "C–Cl": 1.73}, "neighbours": {"C1": "1 H at 1.08 Å, 1 N at 1.33 Å and 1 C at 1.39 Å (N–C–C 122°)", "C2, C3, C4, C6, C12 and C13": "1 H at 1.08 Å and 2 C at 1.38 to 1.40 Å (C–C–C 117 to 121°)", "C5": "2 C at 1.39 Å (120° apart) and 1 Cl at 1.73 Å", "C7 and C9": "3 C at 1.38 to 1.48 Å", "C8": "2 N at 1.33 and 1.41 Å and 1 C at 1.39 Å", "C10 and C11": "1 O at 1.21 Å, 1 N at 1.41 to 1.42 Å and 1 C at 1.47 to 1.48 Å", "H1, H2, H3, H4, H5, H6 and H7": "1 C at 1.08 Å", "O1 and O2": "1 C at 1.21 Å", "N1": "2 C at 1.33 Å (118° apart)", "N2": "3 C (2 at 1.41 and 1 at 1.42 Å)", "Cl": "1 C at 1.73 Å"}, "lowest_mixture_of_other_formulas": [{"formula": "C", "share_of_atoms": 0.48}, {"formula": "NH4Cl", "space_group": "P-43m", "share_of_atoms": 0.24, "formation_energy_eV_per_atom": -0.706, "structure_is_from": "the Materials Project"}, {"formula": "NH4HCO3", "space_group": "Pccn", "share_of_atoms": 0.2, "formation_energy_eV_per_atom": -0.965, "structure_is_from": "the Materials Project"}, {"formula": "C3H3O3N3", "space_group": "C2/c", "share_of_atoms": 0.08, "formation_energy_eV_per_atom": -0.711, "structure_is_from": "the Materials Project"}], "energy_above_that_mixture_meV_per_atom": 290}, "measured": ["Measured at 298 K: a = 7.494 Å, b = 7.974 Å, c = 10.303 Å, α = 100.58°, β = 98.38° and γ = 107.98° (Holband et al., Acta Crystallographica E, 2001; COD 2200156). The relaxed volume is 7.2% smaller. In the measured cell, the relaxed fractional coordinates put every atom but H within 0.09 Å of its measured place, and every H within 0.25 Å. A measured place of H is often rough, above all where it was found with X-rays, which hardly see H and put it too near the atom that it is bonded to."], "notes_on_the_results": {"notes": ["DFT reaches this structure both by itself and after a learned potential has taken the relaxation's first steps. No distortion of lower symmetry was looked for, except any that an order of spins or orbitals brings, so the crystal may be unstable against one.", "Its volume ends 7% smaller than in the measured structure from which it began. The calculation leaves out thermal and zero-point expansion.", "The strongest bonds, judged by their lengths, form separate C₁₃H₇O₂N₂Cl groups, and the shortest contact between those is H–H at 2.27 Å. Between atoms other than H it is C–O at 3.12 Å.", "No moments survive from a start with parallel spins.", "The band gap is direct, at the zone-boundary point k = (0, 0.5, −0.5). Here k is in the reciprocal axes of the conventional cell."]}, "run_times": {"relaxation_and_ground_state": ["The learned potential PET-MAD, first guess at the structure, which DFT may not use (50 atoms): 20 s on 4 vCPUs (Intel Xeon).", "r²SCAN+rVV10 single point, 2 runs (50 atoms, 18 k-points, spin-polarised): 11 to 13 s each on 16 vCPUs (AMD EPYC).", "r²SCAN+rVV10 relaxation, 4 runs (50 atoms): from 7 s (24 k-points, 2 steps) to 31 s (18 k-points, 14 steps) on 16 vCPUs (AMD EPYC), summing to 80 s.", "r²SCAN+rVV10 single point with band energies, 2 runs (50 atoms, 24 k-points): 17 s (bands at 53 k-points) and 25 s (bands at 92 k-points) on 16 vCPUs (AMD EPYC).", "Together these used 40 vCPU-minutes."]}}